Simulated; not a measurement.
{"material": "amorphous Si₃₇Ta₃₃Hf₃₀ oxide", "family": "amorphous high-κ oxides", "design": {"base": "Ta", "second": "Hf", "second_percent": 30, "third": "Si", "third_percent": 37, "fourth": null, "fourth_percent": 0, "nitrogen": 0}, "nominal_atomic_percent": {"Hf": 9.48, "O": 68.4, "Si": 11.69, "Ta": 10.43}, "method": "One cell of this glass, which learned potentials quenched from the melt and DFT then relaxed. One cell's values scatter about the glass's. Springs kept the hot anions from pairing. So fast a quench leaves more disorder than a real glass has, and the composition may really crystallise or unmix. VASP then calculated the cells in r²SCAN+rVV10 at one k-point, without spin. A cell counts as relaxed if no force is over 0.15 eV/Å. A learned potential proposes how the ions follow a strain or a field, and directions in which it slides are pinned. That can leave one cell's modulus a fifth too high. The moduli are Voigt's averages, an upper bound. Neighbours are counted within 1.32 times the cation's usual distance to its three nearest anions, and their means are over the cations. The mean bond length averages each kind of bond's median. The formation energy is from the elements' crystals and molecules, whose runs had their own cutoff and k-meshes, with no correction. The electrons' responses are plain r²SCAN's. The spectrum is of independent electrons on a finer mesh, with the empty bands raised by HSE06's shift. Tauc's line is fitted where α is 30,000 to 200,000 per cm, and no gap is given where it ends well below the cells' lowest transitions. The index is at 633 nm, from ε∞ in a finite field, with that spectrum's dispersion.", "check_against_measurements": {"summary": "Against measurements on dense films and bulk glasses of oxides and oxynitrides, this method's mean error, and its root-mean-square error in a change, were: density 1% low and 5% (45 cases); Young's modulus 18% low and 21% (29 cases); index 1% high and 3% (34 cases); dielectric constant κ 3% low and 37% (76 cases); Tauc gap 13% low and 23% (31 cases, and 1 with no value). Over amorphous materials of all sorts, they were 1% high and 2% for 50 bond lengths, and 1% high and 13% for 53 coordination numbers. No formation energy or thermal conductivity was compared.", "properties": {"density": {"bar": "met", "least_change_taken_as_resolved": "12%"}, "Young's modulus": {"bar": "missed, with an error in a change of 21% (23% among films), against a bar of 11% and 64% for predicting no change", "least_change_taken_as_resolved": "26%"}, "refractive index": {"bar": "missed, with an error in a change of 4.1% among films, against a bar of 3.5% and 19% for predicting no change", "least_change_taken_as_resolved": "7%"}, "dielectric constant κ": {"bar": "missed, with an error in a change of 37% (45% among films), against a bar of 15% and 90% for predicting no change", "least_change_taken_as_resolved": "57%"}, "Tauc gap": {"bar": "missed, with an error in a change of 23%, against a bar of 9% and 39% for predicting no change", "least_change_taken_as_resolved": "26%"}, "mean bond length": {"bar": "missed, with an error in a change of 2.7% among films, against a bar of 2% and 22% for predicting no change", "least_change_taken_as_resolved": "4%"}, "mean coordination number": {"bar": "missed, with an error in a change of 13% (15% among films), against a bar of 10% and 69% for predicting no change", "least_change_taken_as_resolved": "17%"}}}, "atoms_in_the_cell": {"Hf": 9, "O": 67, "Si": 12, "Ta": 10}, "density_g_per_cm3": 5.755, "youngs_modulus_gpa": 81.821, "mean_coordination": 4.871, "mean_bond_length_angstrom": 1.873, "formation_energy_ev_per_atom": -3.173, "bulk_modulus_gpa": 61.412, "shear_modulus_gpa": 32.013, "failures": [], "structure_from_the_learned_potential": {"cubic_cell_side_angstrom": 11.192, "positions_angstrom": {"Hf": [[4.845, 4.52, 7.77], [5.881, 3.689, 0.22], [5.735, 9.75, 8.449], [4.316, 10.712, 5.527], [3.126, 1.093, 8.151], [2.759, 5.443, 1.533], [9.316, 10.461, 4.149], [4.585, 2.866, 4.935], [1.203, 3.39, 7.178]], "O": [[8.126, 2.473, 7.869], [11.086, 0.148, 4.92], [5.986, 3.086, 6.609], [8.937, 0.355, 10.972], [0.061, 9.754, 9.68], [7.307, 8.402, 8.491], [0.043, 4.561, 8.188], [2.426, 10.774, 4.98], [0.115, 9.911, 7.101], [3.651, 1.47, 6.189], [4.491, 8.431, 9.446], [10.454, 6.059, 4.041], [5.758, 6.235, 7.152], [5.82, 0.888, 5.164], [2.36, 11.183, 10.03], [4.035, 10.557, 7.615], [10.48, 2.531, 6.794], [7.634, 3.001, 1.801], [8.35, 5.495, 8.529], [7.459, 2.459, 10.515], [3.428, 2.635, 3.377], [1.625, 9.195, 0.422], [5.802, 8.232, 2.102], [6.63, 10.78, 9.98], [9.766, 5.154, 0.941], [5.985, 3.578, 3.73], [3.389, 5.806, 8.52], [1.158, 1.238, 7.603], [3.923, 4.566, 5.793], [9.23, 4.82, 6.156], [9.659, 3.449, 9.8], [5.451, 4.099, 9.566], [1.347, 4.59, 5.645], [4.458, 4.771, 1.055], [3.023, 5.852, 3.444], [8.849, 0.265, 5.941], [1.223, 7.364, 4.99], [3.014, 3.183, 8.065], [10.211, 7.816, 8.241], [8.035, 2.194, 4.53], [8.466, 4.56, 3.63], [8.141, 6.995, 2.166], [8.133, 6.859, 4.868], [1.175, 10.102, 2.846], [4.67, 10.018, 3.68], [5.535, 8.959, 6.462], [4.488, 1.276, 9.616], [9.511, 11.179, 2.358], [10.149, 2.256, 1.158], [1.617, 8.079, 8.453], [0.247, 0.188, 0.489], [5.587, 7.163, 4.581], [2.594, 1.481, 1.083], [8.763, 7.289, 10.844], [7.435, 5.086, 0.272], [5.216, 1.904, 0.911], [9.531, 0.396, 8.469], [6.813, 0.298, 7.658], [0.717, 7.562, 2.41], [1.183, 1.48, 3.258], [4.455, 10.268, 1.0], [10.253, 8.743, 4.155], [2.476, 6.61, 11.097], [3.184, 8.352, 2.266], [3.568, 7.262, 6.18], [7.557, 9.494, 3.997], [1.684, 3.816, 1.785]], "Si": [[0.236, 8.903, 8.329], [4.564, 9.248, 2.286], [9.074, 5.562, 4.723], [8.5, 6.191, 0.846], [2.197, 2.395, 2.381], [7.517, 3.281, 3.41], [1.09, 10.44, 10.715], [1.663, 8.83, 1.995], [5.203, 7.373, 6.151], [1.257, 0.042, 4.012], [9.983, 0.635, 0.972], [0.013, 7.473, 3.921]], "Ta": [[10.582, 0.512, 6.948], [4.043, 0.726, 0.171], [3.014, 7.294, 9.451], [7.046, 7.794, 3.545], [9.017, 3.486, 0.348], [2.554, 5.981, 5.193], [9.444, 3.947, 7.854], [7.232, 1.608, 6.228], [7.868, 0.897, 9.468], [8.606, 7.246, 8.985]]}}, "structure_relaxed_by_dft": {"cubic_cell_side_angstrom": 11.166, "positions_angstrom": {"Hf": [[4.834, 4.502, 7.765], [5.874, 3.708, 0.262], [5.707, 9.731, 8.462], [4.305, 10.67, 5.511], [3.128, 1.089, 8.139], [2.715, 5.445, 1.538], [9.272, 10.446, 4.137], [4.552, 2.868, 4.918], [1.2, 3.381, 7.179]], "O": [[8.094, 2.461, 7.855], [11.045, 0.158, 4.89], [5.955, 3.06, 6.6], [8.916, 0.406, 10.947], [0.067, 9.752, 9.625], [7.251, 8.386, 8.491], [0.049, 4.564, 8.193], [2.417, 10.764, 4.962], [0.094, 9.871, 7.044], [3.64, 1.465, 6.165], [4.464, 8.403, 9.433], [10.438, 6.043, 4.049], [5.763, 6.222, 7.153], [5.796, 0.873, 5.129], [2.373, 11.164, 9.99], [4.024, 10.527, 7.592], [10.461, 2.528, 6.779], [7.617, 2.986, 1.796], [8.327, 5.447, 8.556], [7.435, 2.499, 10.488], [3.394, 2.65, 3.363], [1.624, 9.161, 0.39], [5.813, 8.179, 2.076], [6.593, 10.786, 9.977], [9.77, 5.15, 0.911], [5.971, 3.563, 3.727], [3.36, 5.784, 8.464], [1.158, 1.222, 7.593], [3.926, 4.577, 5.784], [9.202, 4.805, 6.159], [9.676, 3.36, 9.775], [5.432, 4.116, 9.575], [1.343, 4.61, 5.674], [4.419, 4.763, 1.081], [2.998, 5.834, 3.453], [8.818, 0.246, 5.94], [1.228, 7.385, 4.979], [3.021, 3.173, 8.047], [10.165, 7.788, 8.214], [8.026, 2.154, 4.505], [8.436, 4.555, 3.636], [8.181, 6.998, 2.19], [8.122, 6.86, 4.893], [1.192, 10.063, 2.823], [4.653, 9.939, 3.676], [5.552, 8.952, 6.452], [4.517, 1.282, 9.574], [9.497, 11.125, 2.337], [10.137, 2.266, 1.201], [1.604, 8.056, 8.404], [0.26, 0.203, 0.472], [5.574, 7.13, 4.573], [2.622, 1.483, 1.056], [8.751, 7.297, 10.822], [7.416, 5.102, 0.318], [5.24, 1.898, 0.924], [9.504, 0.398, 8.449], [6.793, 0.291, 7.641], [0.708, 7.528, 2.386], [1.169, 1.468, 3.211], [4.456, 10.226, 1.003], [10.217, 8.731, 4.126], [2.434, 6.577, 11.056], [3.183, 8.287, 2.224], [3.575, 7.289, 6.184], [7.512, 9.497, 4.012], [1.65, 3.809, 1.75]], "Si": [[0.217, 8.872, 8.286], [4.566, 9.186, 2.268], [9.054, 5.554, 4.729], [8.51, 6.199, 0.856], [2.184, 2.393, 2.343], [7.505, 3.262, 3.406], [1.098, 10.422, 10.671], [1.665, 8.79, 1.963], [5.213, 7.365, 6.149], [1.248, 0.039, 3.983], [9.974, 0.649, 0.972], [0.015, 7.462, 3.908]], "Ta": [[10.562, 0.509, 6.925], [4.082, 0.717, 0.161], [2.985, 7.267, 9.418], [7.04, 7.782, 3.552], [9.004, 3.471, 0.348], [2.554, 5.996, 5.208], [9.427, 3.935, 7.861], [7.2, 1.583, 6.211], [7.848, 0.929, 9.439], [8.558, 7.225, 8.966]]}}, "run_times": ["melt and quench on the learned potential PET-MAD-S 1.6 (with VASP's single points, to correct its pressure), 6 runs (98 to 102 atoms): 8,945 to 10,144 s each on 4 vCPUs (AMD EPYC).", "r²SCAN+rVV10 relaxation in VASP, 6 runs (98 to 102 atoms): 297 to 1,402 s each on 16 vCPUs (AMD EPYC, Intel Xeon).", "r²SCAN response to a field in VASP, 4 runs (98 to 102 atoms): 1,187 to 2,396 s each on 16 vCPUs (AMD EPYC, Intel Xeon).", "r²SCAN+rVV10 force constants in VASP, 4 runs (98 to 102 atoms): 445 to 641 s each on 16 vCPUs (AMD EPYC, Intel Xeon).", "r²SCAN+rVV10 elastic constants in VASP, 6 runs (98 to 102 atoms): 928 to 1,579 s each on 16 vCPUs (AMD EPYC, Intel Xeon).", "HSE06 levels in VASP, 4 runs (98 to 102 atoms): 267 to 367 s each on 16 vCPUs (AMD EPYC, Intel Xeon).", "r²SCAN optical spectrum in VASP, 4 runs (98 to 102 atoms): 680 to 1,029 s each on 16 vCPUs (AMD EPYC, Intel Xeon).", "r²SCAN response to a field in VASP (again, by damped steps, as the Born charges had missed their sum rule) (101 atoms): 1,777 s on 16 vCPUs (AMD EPYC)."]}